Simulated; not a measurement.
{"formula": "SrMgAgAl2", "space_group": "Imm2", "property": "electric field gradients and quadrupole couplings", "method": {"name": "r²SCAN", "program": "dft", "known_error": "In our tests on 74 crystals, 83 quadrupole couplings of various elements lay typically 10% from the measured ones, and within 25% four times in five, though small ones can be far off."}, "notes": ["The gradients are for atoms at rest. Vzz is the tensor's principal value of largest size. A coupling is the size of eQVzz/h, for the isotope's tabulated quadrupole moment Q (Stone, IAEA, INDC(NDS)-0833, 2021). A site's number counts its element's sites in the structure's order."], "caution": "Some of these results are doubtful; see the notes after them.", "values": {"sites": {"Sr": {"Vzz_1e21_V_per_m2": 3.14, "asymmetry": 0.19, "isotope": "87Sr", "quadrupole_coupling_size_MHz": 23.2, "highest_NQR_line_MHz": 3.85}, "Mg": {"Vzz_1e21_V_per_m2": 0.3, "asymmetry": 0.11, "isotope": "25Mg", "quadrupole_coupling_size_MHz": 1.44, "highest_NQR_line_MHz": 0.431}, "Ag": {"Vzz_1e21_V_per_m2": 6.3, "asymmetry": 0.13}, "Al1": {"Vzz_1e21_V_per_m2": -0.46, "asymmetry": 0.39, "Vzz_axis": "along a", "isotope": "27Al", "quadrupole_coupling_size_MHz": 1.62, "highest_NQR_line_MHz": 0.473}, "Al2": {"Vzz_1e21_V_per_m2": 0.79, "asymmetry": 0.78, "Vzz_axis": "along b", "isotope": "27Al", "quadrupole_coupling_size_MHz": 2.78, "highest_NQR_line_MHz": 0.763}}}, "structure": {"cell": {"a": 4.433, "b": 4.548, "c": 11.593}, "sites": [["Sr", "2a", 0, 0, 0], ["Mg", "2b", 0, 0.5, 0.2497], ["Ag", "2a", 0, 0, 0.6139], ["Al", "2a", 0, 0, 0.3882], ["Al", "2b", 0, 0.5, 0.7514]], "relaxed_in": "r²SCAN", "starting_structure": "a calculated one from the Alexandria database"}, "ground_state": {"method": "r²SCAN", "program": "dft", "energy_above_hull_meV_per_atom": 22, "magnetic_order": "none"}, "notes_on_the_results": {"notes": ["At Al1, a coarser mesh of k-points changes the gradient by 6%.", "By Löwdin's projections, Al1's p orbital along the axis of Vzz holds 0.82 electrons, and the two across it 0.92 each on average; Al2's p orbital along the axis of Vzz holds 0.93 electrons, and the two across it 0.85 each on average. These counts move charge from anions to cations, so they compare only between sites with like neighbours, and to about 0.03 electron. In our tests an imbalance of under 0.2 electron followed the gradient poorly.", "At Sr, Mg and Ag, a coarser mesh of k-points may change the gradient by up to a quarter, or by 0.04 × 10²¹ V/m² where it is small."]}, "run_times": {"this_property": ["r²SCAN single point with electric field gradients (5 atoms, 3,600 k-points): 15 s on 16 vCPUs (AMD EPYC).", "r²SCAN single point with electric field gradients (5 atoms, 1,600 k-points): 28 s on 4 vCPUs (AMD EPYC).", "r²SCAN single point (5 atoms, 864 k-points): 28 s on 4 vCPUs (AMD EPYC).", "Together these used 7.7 vCPU-minutes."]}}